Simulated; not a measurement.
{"formula": "KVO3", "space_group": "Pbcm", "property": "the electronic and static permittivities, Born charges and optical vibrations at Γ", "method": {"name": "the dielectric response, starting from the crystal as relaxed in B3LYP", "program": "our DFT code", "run_in": "B3LYP", "as_run": ["Our DFT code calculated the response to a field and the vibrations at Γ by perturbation theory in B3LYP, for the relaxed crystal. The force constants come from a coarser k-mesh than usual, and are corrected by the change that r²SCAN shows between the two."], "by_quantity": ["birefringence: B3LYP, of the electrons alone, at long wavelengths; in size", "refractive index: B3LYP, of the electrons alone, at long wavelengths"], "in_general": "Perturbation theory gives the electronic permittivity and, except in most magnets, the Born charges. Where it can't take the ground state's functional, another stands in. Harmonic vibrations give the ions' part. Against measurements, r²SCAN's electronic permittivity was typically 5% off (HSE06's 2%), at worst 31% high or 66% low, and the top frequency 3%. Across 120 crystals, r²SCAN's static permittivity was typically 4% off below 20, and 21% above. Our DFT code gives the electrons' response and force constants. A repeat uses VASP. Our own scripts take slopes where runs give only forces or Berry phases, impose symmetry and sum rules, find the modes, and apply Gonze and Lee's formulas."}, "notes": ["Our DFT code calculated the response to a field and the vibrations at Γ by perturbation theory in B3LYP, for the relaxed crystal. The force constants come from a coarser k-mesh than usual, and are corrected by the change that r²SCAN shows between the two."], "caution": "Some of these results are doubtful; see the notes after them.", "values": {"electronic_permittivity": 2.88, "static_permittivity": null, "refractive_index": 1.697, "birefringence": 0.099, "lowest_optical_vibration_at_Γ_in_cm⁻¹": -6, "highest_vibration_at_Γ_without_the_longitudinal_shift_in_cm⁻¹": 1015, "highest_vibration_at_Γ_with_the_longitudinal_shift_in_cm⁻¹": 1033}, "structure": {"cell": {"a": 5.387, "b": 10.911, "c": 5.722}, "sites": [["K", "4d", 0.0517, 0.1061, 0.25], ["V", "4d", 0.4885, 0.8379, 0.25], ["O", "4c", 0.4084, 0.25, 0], ["O", "4d", 0.1852, 0.8544, 0.25], ["O", "4d", 0.3739, 0.4705, 0.25]], "relaxed_in": "B3LYP", "starting_structure": "a measured one from the Crystallography Open Database"}, "notes_on_the_results": {"notes": ["Electronic permittivity ε∞, with the ions held: 2.70 along a, 2.90 along b and 3.04 along c, with a mean of 2.88. Well below the gap and above the vibrations, the mean gives a refractive index of 1.697, and the birefringence is 0.099.", "Born charges in e, as means over directions: K +1.26 (principal values +1.10, +1.24 and +1.44), V +3.79 (principal values +3.05, +3.71 and +4.62), O1 −2.22 (principal values −4.97, −0.87 and −0.82), O2 −1.37 (principal values −2.49, −0.89 and −0.74), O3 −1.47 (principal values −2.83, −0.89 and −0.69).", "The static permittivity is too unsure to count as a result. A polar vibration, at 6i cm⁻¹, is too near zero to tell whether the crystal would distort, since for such a vibration a real frequency under 26 cm⁻¹ can't be told from an imaginary one. From the electrons and the real vibrations alone, the static permittivity would be 7.59 along a, 6.65 along b and 5.84 along c, with a mean of 6.69.", "Optical vibrations at Γ, without the longitudinal shift, run from 6i to 1015 cm⁻¹, and number 57. The lowest one's kinetic energy is 58% K and 35% O, and the highest one's 76% O and 24% V. With the field that a long polar wave brings, the highest frequency in any direction is 1033 cm⁻¹, and that vibration's kinetic energy is 69% O and 31% V.", "By site, the lowest vibration's kinetic energy is 58% K and 23% O3."], "on_the_method": {"caveats": ["The static permittivity is too unsure to count as a result. A polar vibration, at 6i cm⁻¹, is too near zero to tell whether the crystal would distort, since for such a vibration a real frequency under 26 cm⁻¹ can't be told from an imaginary one."]}}, "run_times": {"this_calculation": ["Our DFT code, B3LYP DFPT Γ-point phonons with their ground state (20 atoms, 18 k-points): 27 min on 32 vCPUs (Intel Xeon).", "Our DFT code, r²SCAN DFPT Γ-point phonons with their ground state, 2 runs (20 atoms): 19 s (18 k-points) and 29 s (36 k-points) on 16 vCPUs (AMD EPYC).", "Our DFT code, B3LYP single point (20 atoms, 8 k-points): 10 s on 16 vCPUs (AMD EPYC).", "Our DFT code, B3LYP DFPT permittivity and Born charges with their ground state (20 atoms, 8 k-points): 8.3 min on 16 vCPUs (Intel Xeon).", "Together these used 17 vCPU-hours."]}}